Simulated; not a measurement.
{"formula": "Ti4Cr9", "space_group": "R-3m", "property": "magnetic ground state among collinear orders", "method": {"name": "r²SCAN", "program": "dft", "known_error": "On metals of V to Ni other than oxides and halides in our tests, it told rightly whether a magnet has a net moment or is an antiferromagnet in 82 of 96, made strong magnets' net moments 14% too large on average, and gave moments to 13 of 22 that have no magnetic order. Its competing phases and elements may have used any of our builds. Put on one zero, their energies agreed within 0.13 meV per atom in nine of ten, but about one magnetic run in fifty ended in another state."}, "notes": ["The moments are spins alone, and a site's is that within a sphere whose radius is about 0.4 of its atom's shortest bond.", "A label such as Ti2 counts that element's sites, in the structure's order.", "r²SCAN puts the magnetic metals Cr, Fe and Co too low in energy beside many of their compounds, so one that has been made can seem unstable, most of all where that element is among its competing phases.", "Plain r²SCAN's moments in the antiferromagnetic metals that we tested were about right where the measured ones are large, but 1 to 2 μB too high where those are about 2 μB or less. Plain r²SCAN also gives moments, small or large, to many metals that have no magnetic order."], "caution": "Some of these results are doubtful; see the notes after them.", "values": {"magnetic_order": "antiferromagnetic", "kind_of_order_is_decided_in_this_method": true, "net_moment_μB_per_formula_unit": 0.0, "site_moments_μB": {"Ti2": [0.04, -0.04], "Cr1": [0.78, -0.78], "Cr2": [1.66, -1.66], "Cr3": [0.13, -0.13]}, "list_of_orders": [{"order": "the ground state's order (spins opposed in all of the Cr2–Cr2 pairs at 2.26 Å and all of the Cr1–Cr2 pairs at 4.25 Å)", "energy_meV_per_magnetic_atom": -24}, {"order": "spins opposed in all of the Cr2–Cr2 pairs at 2.26 Å and half of the Cr1–Cr2 pairs at 4.25 Å (0.2 to 1.5 μB on Cr)", "energy_meV_per_magnetic_atom": -17.8}, {"order": "spins opposed in all of the Cr2–Cr2 pairs at 2.26 Å (1.5 μB on only 2/3 of the Cr)", "energy_meV_per_magnetic_atom": -9.5}, {"order": "spins opposed in none of the Cr2–Cr2 pairs at 2.26 Å, all of the Cr2–Ti1 pairs at 2.95 Å and all of the Cr1–Cr2 pairs at 4.25 Å (0.5 μB on Ti and 0.7 μB on Cr)", "energy_meV_per_magnetic_atom": 0}]}, "structure": {"cell": {"a": 4.751, "c": 26.389}, "sites": [["Ti", "6c", 0, 0, 0.1682], ["Ti", "6c", 0, 0, 0.3518], ["Cr", "3a", 0, 0, 0], ["Cr", "6c", 0, 0, 0.4563], ["Cr", "18h", 0.1654, 0.8346, 0.7429]], "relaxed_in": "r²SCAN", "starting_structure": "a calculated one from the Open Quantum Materials Database"}, "ground_state": {"method": "r²SCAN", "program": "dft", "energy_above_hull_meV_per_atom": 156}, "notes_on_the_results": {"notes": ["By their coarse meshes of k-points, the list's energies can be several meV off.", "Spins are opposed in all of the Cr2–Cr2 pairs at 2.30 Å. The spins form alternating (001) layers, 2.3 to 3.2 Å apart.", "This is the lowest state found from 84 collinear starts. The list's distances and energies, per magnetic atom, are from rougher runs with fewer k-points, on the structure relaxed from parallel spins. With the two compared states relaxed and with the full k-points, this state lies 27 meV per magnetic atom below the state that parallel spins led to. Some spins of a parallel start turned over by themselves, so there is no relaxed parallel state to compare with. The list leaves out the state without moments, which lies at +16.0. The atoms that count as magnetic here are 1/3 of the Cr."]}}